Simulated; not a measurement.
{"material": "LaRh₂ on diamond(110)", "family": "contacts to diamond", "design": {"semiconductor": "diamond", "face": "(110)", "contact": "LaRh2", "termination": null}, "name": "LaRh₂ on diamond(110)", "semiconductor": "diamond", "semiconductor_face": "(110)", "contact": "LaRh2", "contact_structure": "relaxed from COD 1539384", "contact_space_group": "Fd-3m", "spin": "none, so any magnetic order is left out", "terminating_element": null, "segregated_element": null, "method": "Periodic cells of alternating semiconductor and contact, each with two interfaces and its own orientation of the contact, which takes the strain. The learned potential PET-MAD chose each cell's endings and arrangement. Our DFT code then relaxed all but the semiconductor's middle in r²SCAN (PAW, 480 eV). A barrier joins r²SCAN's Fermi level to the bulk's HSE06 band edges through the electrostatic potential in that middle, with spin–orbit coupling in the valence edge. It and the interface energy are means of the cell's two interfaces. The interface energy is against the bulk semiconductor and the strained contact, whose strain energy is the learned potential's, at the chemical potentials given, which are in the middle of any range that is left free, and against the pure element for any added atoms. That with no reservoir has each cell at the potentials that favour it least, of those that the two crystals allow. A relaxation has settled once its forces are under 0.12 eV/Å and the next step promises under 0.03 eV, or once they are under 0.35 eV/Å and two steps have gained under 0.03 eV.", "check_against_measurements": {"summary": "This method failed its comparison with measurements on such contacts. Against published hole barriers of 38 contacts on bare or terminated diamond, it was 0.62 eV off (root mean square), and 0.31 eV too high on average. The difference between two contacts or terminations was 0.66 eV off, which ties with the 0.67 eV of predicting none. Compounds and interface energies are unchecked. That comparison came before terminated faces were made to keep their order, and a rerun of most of those cases was no better. The calculated gap is 5.30 eV, against a measured 5.47 (as quoted by Baumann and Nemanich, Journal of Applied Physics 83, 2072, 1998). So these values are this method's, and aren't known to be a real contact's.", "properties": {}}, "notes": ["every interface is clean and at 0 K; the search lets the outer 3 to 4 Å of each crystal mix, which for a reactive metal can take up most or all of the contact, as that may be only 11 Å thick", "the search is short and can miss the lowest arrangement, and the barriers have no image lowering or band bending", "the k-mesh is shifted to leave out the zone's centre, so states at a band's very edge aren't sampled; a negative barrier means that the Fermi level lies in the band, and its size is rough", "VASP supplied the band edges' small steps from the k-mesh to the true extrema, and the spin–orbit shift"], "electron_barrier_eV": 4.21, "hole_barrier_eV": 1.09, "hse06_band_gap_eV": 5.3, "interface_energy_J_per_m2": 4.27, "interface_energy_with_no_reservoir_J_per_m2": 4.47, "values_are": "means over the cells", "cells_without_a_result": 0, "barrier_standard_error_eV": 0.1, "barrier_standard_error_is": "from the 0.14 eV by which such a contact's cells usually scatter", "chemical_potentials_against_the_elements_eV": {"C": 0.0, "La": -1.1, "Rh": -0.55}, "cells": [{"contact_face": "(100)", "contact_strains_percent": [-1.3, -6.9], "area_angstrom2": 53.8, "formula": "C168La14Rh32", "electron_barrier_eV": 4.25, "hole_barrier_eV": 1.04, "interface_energy_J_per_m2": 4.25, "k_mesh": [4, 4, 1], "largest_force_eV_per_angstrom": 0.207, "relaxation_settled": true, "thickest_mixed_layer_angstrom": 0.0, "contact_atoms": 46, "contact_atoms_over_3.6_angstrom_from_the_semiconductors": 34, "structure_from_the_learned_potential": {"lattice_angstrom": [[0.0, 7.121, 0.0], [-7.553, 0.0, 0.0], [-0.929, 1.786, 34.113]], "species": ["La", "La", "Rh", "Rh", "Rh", "Rh", "La", "La", "Rh", "Rh", "Rh", "Rh", "C", "C", "C", "C", "C", "C", "C", "C", "C", "C", "C", "C", "C", "C", "C", "C", "C", "C", "C", "C", "C", "C", "C", "C", "C", "C", "C", "C", "C", "C", "C", "C", "C", "C", "C", "C", "C", "C", "C", "C", "C", "C", "C", "C", "C", "C", "C", "C", "C", "C", "C", "C", "C", "C", "C", "C", "C", "C", "C", "C", "C", "C", "C", "C", "C", "C", "C", "C", "C", "C", "C", "C", "C", "C", "C", "C", "C", "C", "C", "C", "C", "C", "C", "C", "C", "C", "C", "C", "C", "C", "C", "C", "C", "C", "C", "C", "C", "C", "C", "C", "C", "C", "C", "C", "C", "C", "C", "C", "C", "C", "C", "C", "C", "C", "C", "C", "C", "C", "C", "C", "C", "C", "C", "C", "C", "C", "C", "C", "C", "C", "C", "C", "C", "C", "C", "C", "C", "C", "C", "C", "C", "C", "C", "C", "C", "C", "C", "C", "C", "C", "C", "C", "C", "C", "C", "C", "C", "C", "C", "C", "C", "C", "C", "C", "C", "C", "C", "C", "Rh", "Rh", "Rh", "Rh", "La", "La", "Rh", "Rh", "Rh", "Rh", "La", "La", "Rh", "Rh", "Rh", "Rh", "La", "La", "Rh", "Rh", "Rh", "Rh", "La", "La", "Rh", "Rh", "Rh", "Rh", "La", "La", "Rh", "Rh", "Rh", "Rh"], "cartesian_positions_angstrom": [[-1.406, 4.807, -12.909], [-5.384, 1.014, -12.794], [-6.032, 3.659, -12.192], [-0.512, 2.146, -12.072], [-2.381, 0.272, -12.017], [-4.177, 5.503, -11.996], [-3.281, 2.852, -10.444], [-6.684, 5.557, -10.219], [-4.374, 0.28, -10.118], [-0.833, 0.678, -10.047], [-2.493, 5.695, -9.712], [-6.397, 2.328, -9.72], [-1.288, 4.402, -8.234], [-5.059, 3.608, -8.217], [-3.721, 4.405, -8.2], [-7.498, 3.61, -8.198], [-6.306, 0.923, -8.137], [-5.057, 0.075, -8.142], [-2.508, 3.57, -8.142], [-3.781, 0.804, -8.14], [-0.006, 0.092, -8.131], [-2.52, 7.102, -8.114], [-6.277, 4.424, -8.105], [-1.273, 0.817, -8.083], [-5.047, 6.208, -6.951], [-3.772, 1.798, -6.958], [-7.555, 6.207, -6.955], [-3.785, 5.337, -6.948], [-0.014, 2.671, -6.94], [-5.026, 2.669, -6.945], [-1.276, 1.809, -6.938], [-1.253, 5.329, -6.944], [-2.52, 2.66, -6.928], [-6.299, 1.818, -6.91], [-6.297, 5.351, -6.917], [-2.519, 6.194, -6.906], [-5.041, -0.003, -5.676], [-0.007, 3.562, -5.674], [-1.257, 4.446, -5.672], [-3.779, 4.449, -5.673], [-5.033, 3.564, -5.674], [-2.519, 7.118, -5.662], [-0.002, -0.003, -5.676], [-6.297, 0.896, -5.663], [-1.258, 0.888, -5.674], [-3.782, 0.886, -5.676], [-6.299, 4.453, -5.659], [-2.519, 3.557, -5.667], [-5.031, 6.23, -4.408], [-1.262, 5.342, -4.41], [-7.557, 2.67, -4.413], [-3.772, 5.34, -4.411], [-5.032, 2.666, -4.413], [-3.772, 1.778, -4.411], [-1.261, 1.775, -4.415], [-2.517, 6.237, -4.408], [-6.294, 5.342, -4.404], [-0.002, 6.232, -4.41], [-6.296, 1.78, -4.404], [-2.516, 2.672, -4.409], [0.0, 0.0, -3.147], [-1.259, 4.451, -3.147], [0.0, 3.561, -3.147], [-1.259, 0.89, -3.147], [-5.036, 0.0, -3.147], [-6.294, 4.451, -3.147], [-5.036, 3.561, -3.147], [-6.294, 0.89, -3.147], [-2.518, 0.0, -3.147], [-3.777, 4.451, -3.147], [-2.518, 3.561, -3.147], [-3.777, 0.89, -3.147], [-6.294, 1.78, -1.888], [0.0, 6.231, -1.888], [-6.294, 5.341, -1.888], [0.0, 2.67, -1.888], [-3.777, 1.78, -1.888], [-5.036, 6.231, -1.888], [-3.777, 5.341, -1.888], [-5.036, 2.67, -1.888], [-1.259, 1.78, -1.888], [-2.518, 6.231, -1.888], [-1.259, 5.341, -1.888], [-2.518, 2.67, -1.888], [-5.036, 3.561, -0.629], [-6.294, 0.89, -0.629], [-5.036, 0.0, -0.629], [-6.294, 4.451, -0.629], [-2.518, 3.561, -0.629], [-3.777, 0.89, -0.629], [-2.518, 0.0, -0.629], [-3.777, 4.451, -0.629], [0.0, 3.561, -0.629], [-1.259, 0.89, -0.629], [0.0, 0.0, -0.629], [-1.259, 4.451, -0.629], [-3.777, 5.341, 0.629], [-5.036, 2.67, 0.629], [-3.777, 1.78, 0.629], [-5.036, 6.231, 0.629], [-1.259, 5.341, 0.629], [-2.518, 2.67, 0.629], [-1.259, 1.78, 0.629], [-2.518, 6.231, 0.629], [-6.294, 5.341, 0.629], [-7.553, 2.67, 0.629], [-6.294, 1.78, 0.629], [-7.553, 6.231, 0.629], [-2.518, 0.0, 1.888], [-3.777, 4.451, 1.888], [-2.518, 3.561, 1.888], [-3.777, 0.89, 1.888], [0.0, 0.0, 1.888], [-1.259, 4.451, 1.888], [0.0, 3.561, 1.888], [-1.259, 0.89, 1.888], [-5.036, 0.0, 1.888], [-6.294, 4.451, 1.888], [-5.036, 3.561, 1.888], [-6.294, 0.89, 1.888], [-1.259, 1.78, 3.147], [-2.518, 6.231, 3.147], [-1.259, 5.341, 3.147], [-2.518, 2.67, 3.147], [-6.294, 1.78, 3.147], [-7.553, 6.231, 3.147], [-6.294, 5.341, 3.147], [-7.553, 2.67, 3.147], [-3.777, 1.78, 3.147], [-5.036, 6.231, 3.147], [-3.777, 5.341, 3.147], [-5.036, 2.67, 3.147], [-1.257, 0.887, 4.4], [-5.036, -0.002, 4.402], [-1.261, 4.452, 4.406], [-2.518, 0.001, 4.405], [-5.03, 3.562, 4.403], [-7.553, -0.003, 4.413], [-2.519, 3.561, 4.407], [-3.779, 0.887, 4.41], [-6.294, 4.444, 4.406], [-6.295, 0.887, 4.404], [-7.557, 3.563, 4.41], [-3.774, 4.453, 4.406], [-1.258, 1.767, 5.655], [-5.039, 6.228, 5.648], [-1.26, 5.335, 5.667], [-3.78, 1.779, 5.667], [-5.037, 2.673, 5.656], [-2.52, 2.662, 5.661], [-2.522, 6.225, 5.667], [-7.552, 6.221, 5.666], [-6.295, 1.774, 5.675], [-6.301, 5.339, 5.669], [-7.553, 2.659, 5.665], [-3.777, 5.343, 5.669], [-1.26, 0.845, 6.9], [-5.037, 0.002, 6.905], [-5.04, 3.593, 6.908], [-1.256, 4.433, 6.926], [-2.53, -0.011, 6.934], [-3.771, 4.45, 6.936], [-6.282, 0.863, 6.948], [-3.782, 0.861, 6.938], [-7.545, -0.01, 6.939], [-6.309, 4.444, 6.932], [-0.004, 3.574, 6.942], [-2.508, 3.589, 6.929], [-5.054, 6.193, 8.094], [-2.498, 2.594, 8.075], [-1.254, 1.757, 8.104], [-6.27, 1.857, 8.134], [-3.767, 1.874, 8.113], [-7.548, 2.581, 8.127], [-5.021, 2.699, 8.133], [-1.273, 5.344, 8.139], [-0.057, 6.176, 8.19], [-3.827, 5.386, 8.194], [-6.273, 5.376, 8.206], [-2.488, 6.182, 8.218], [-4.932, 4.102, 9.713], [-1.282, 0.346, 9.701], [-2.945, 2.451, 10.038], [-6.96, 2.056, 10.108], [-4.643, 0.211, 10.204], [-0.498, 4.62, 10.441], [-7.148, 0.161, 11.989], [-1.396, 2.054, 12.009], [-3.262, 3.926, 12.06], [-5.3, 5.441, 12.18], [-5.938, 2.793, 12.783], [-2.372, 6.589, 12.899], [-1.346, 3.828, 13.97], [-5.166, 0.241, 14.016], [-7.126, 5.619, 14.056], [-3.295, 2.082, 14.049], [-4.24, 4.718, 15.034], [-0.434, 1.2, 15.001], [-7.068, 3.82, 16.046], [-3.277, 0.275, 16.021], [-1.416, 5.615, 16.038], [-5.186, 2.042, 16.034], [-6.129, 6.512, 17.053], [-2.351, 2.945, 17.055], [-1.422, 0.28, 18.078], [-5.182, 3.825, 18.051], [-7.07, 2.048, 18.075], [-3.287, 5.62, 18.07], [-4.271, 1.203, 19.105], [-0.462, 4.721, 19.07], [-7.085, 0.244, 20.083], [-3.352, 3.831, 20.13], [-1.408, 2.083, 20.061], [-5.13, 5.619, 20.051]]}, "structure_relaxed_in_r2scan": {"lattice_angstrom": [[0.0, 7.121, 0.0], [-7.553, 0.0, 0.0], [-1.068, 1.788, 34.134]], "species": ["La", "La", "Rh", "Rh", "Rh", "Rh", "La", "La", "Rh", "Rh", "Rh", "Rh", "C", "C", "C", "C", "C", "C", "C", "C", "C", "C", "C", "C", "C", "C", "C", "C", "C", "C", "C", "C", "C", "C", "C", "C", "C", "C", "C", "C", "C", "C", "C", "C", "C", "C", "C", "C", "C", "C", "C", "C", "C", "C", "C", "C", "C", "C", "C", "C", "C", "C", "C", "C", "C", "C", "C", "C", "C", "C", "C", "C", "C", "C", "C", "C", "C", "C", "C", "C", "C", "C", "C", "C", "C", "C", "C", "C", "C", "C", "C", "C", "C", "C", "C", "C", "C", "C", "C", "C", "C", "C", "C", "C", "C", "C", "C", "C", "C", "C", "C", "C", "C", "C", "C", "C", "C", "C", "C", "C", "C", "C", "C", "C", "C", "C", "C", "C", "C", "C", "C", "C", "C", "C", "C", "C", "C", "C", "C", "C", "C", "C", "C", "C", "C", "C", "C", "C", "C", "C", "C", "C", "C", "C", "C", "C", "C", "C", "C", "C", "C", "C", "C", "C", "C", "C", "C", "C", "C", "C", "C", "C", "C", "C", "C", "C", "C", "C", "C", "C", "Rh", "Rh", "Rh", "Rh", "La", "La", "Rh", "Rh", "Rh", "Rh", "La", "La", "Rh", "Rh", "Rh", "Rh", "La", "La", "Rh", "Rh", "Rh", "Rh", "La", "La", "Rh", "Rh", "Rh", "Rh", "La", "La", "Rh", "Rh", "Rh", "Rh"], "cartesian_positions_angstrom": [[-1.349, 4.734, -12.957], [-5.269, 1.022, -12.822], [-5.899, 3.603, -12.174], [-0.485, 2.178, -11.995], [-2.237, 0.182, -12.01], [-4.152, 5.532, -12.04], [-3.243, 2.863, -10.406], [-6.708, 5.518, -10.246], [-4.343, 0.256, -10.1], [-0.786, 0.693, -10.024], [-2.451, 5.695, -9.718], [-6.4, 2.333, -9.742], [-1.29, 4.404, -8.223], [-5.051, 3.616, -8.196], [-3.731, 4.41, -8.188], [-7.502, 3.603, -8.188], [-6.302, 0.922, -8.106], [-5.047, 0.092, -8.12], [-2.509, 3.584, -8.088], [-3.766, 0.813, -8.121], [0.006, 0.091, -8.094], [-2.51, 7.092, -8.081], [-6.279, 4.427, -8.098], [-1.268, 0.81, -8.067], [-5.042, 6.213, -6.955], [-3.769, 1.804, -6.951], [-7.548, 6.2, -6.947], [-3.781, 5.338, -6.938], [-0.007, 2.682, -6.938], [-5.028, 2.678, -6.945], [-1.267, 1.81, -6.938], [-1.248, 5.326, -6.938], [-2.517, 2.658, -6.921], [-6.295, 1.82, -6.909], [-6.291, 5.352, -6.916], [-2.514, 6.189, -6.897], [-5.033, 0.007, -5.672], [-0.002, 3.569, -5.666], [-1.258, 4.445, -5.667], [-3.778, 4.446, -5.666], [-5.031, 3.567, -5.67], [-2.516, 7.116, -5.653], [-0.005, 0.002, -5.671], [-6.297, 0.892, -5.661], [-1.257, 0.89, -5.665], [-3.776, 0.887, -5.672], [-6.293, 4.454, -5.656], [-2.518, 3.558, -5.657], [-5.036, 6.23, -4.41], [-1.256, 5.343, -4.407], [-7.551, 2.669, -4.409], [-3.776, 5.345, -4.407], [-5.032, 2.669, -4.41], [-3.774, 1.783, -4.409], [-1.256, 1.781, -4.406], [-2.515, 6.23, -4.4], [-6.295, 5.342, -4.402], [0.001, 6.232, -4.408], [-6.291, 1.781, -4.404], [-2.514, 2.67, -4.403], [0.0, 0.0, -3.147], [-1.259, 4.451, -3.147], [0.0, 3.561, -3.147], [-1.259, 0.89, -3.147], [-5.036, 0.0, -3.147], [-6.294, 4.451, -3.147], [-5.036, 3.561, -3.147], [-6.294, 0.89, -3.147], [-2.518, 0.0, -3.147], [-3.777, 4.451, -3.147], [-2.518, 3.561, -3.147], [-3.777, 0.89, -3.147], [-6.294, 1.78, -1.888], [0.0, 6.231, -1.888], [-6.294, 5.341, -1.888], [0.0, 2.67, -1.888], [-3.777, 1.78, -1.888], [-5.036, 6.231, -1.888], [-3.777, 5.341, -1.888], [-5.036, 2.67, -1.888], [-1.259, 1.78, -1.888], [-2.518, 6.231, -1.888], [-1.259, 5.341, -1.888], [-2.518, 2.67, -1.888], [-5.036, 3.561, -0.629], [-6.294, 0.89, -0.629], [-5.036, 0.0, -0.629], [-6.294, 4.451, -0.629], [-2.518, 3.561, -0.629], [-3.777, 0.89, -0.629], [-2.518, 0.0, -0.629], [-3.777, 4.451, -0.629], [0.0, 3.561, -0.629], [-1.259, 0.89, -0.629], [0.0, 0.0, -0.629], [-1.259, 4.451, -0.629], [-3.777, 5.341, 0.629], [-5.036, 2.67, 0.629], [-3.777, 1.78, 0.629], [-5.036, 6.231, 0.629], [-1.259, 5.341, 0.629], [-2.518, 2.67, 0.629], [-1.259, 1.78, 0.629], [-2.518, 6.231, 0.629], [-6.294, 5.341, 0.629], [-7.553, 2.67, 0.629], [-6.294, 1.78, 0.629], [-7.553, 6.231, 0.629], [-2.518, 0.0, 1.888], [-3.777, 4.451, 1.888], [-2.518, 3.561, 1.888], [-3.777, 0.89, 1.888], [0.0, 0.0, 1.888], [-1.259, 4.451, 1.888], [0.0, 3.561, 1.888], [-1.259, 0.89, 1.888], [-5.036, 0.0, 1.888], [-6.294, 4.451, 1.888], [-5.036, 3.561, 1.888], [-6.294, 0.89, 1.888], [-1.259, 1.78, 3.147], [-2.518, 6.231, 3.147], [-1.259, 5.341, 3.147], [-2.518, 2.67, 3.147], [-6.294, 1.78, 3.147], [-7.553, 6.231, 3.147], [-6.294, 5.341, 3.147], [-7.553, 2.67, 3.147], [-3.777, 1.78, 3.147], [-5.036, 6.231, 3.147], [-3.777, 5.341, 3.147], [-5.036, 2.67, 3.147], [-1.259, 0.89, 4.399], [-5.035, -0.0, 4.404], [-1.259, 4.449, 4.403], [-2.518, 0.001, 4.408], [-5.037, 3.561, 4.403], [-7.553, 0.002, 4.409], [-2.52, 3.562, 4.407], [-3.776, 0.889, 4.408], [-6.297, 4.448, 4.407], [-6.294, 0.888, 4.41], [-7.554, 3.559, 4.412], [-3.778, 4.45, 4.407], [-1.26, 1.772, 5.654], [-5.038, 6.23, 5.657], [-1.257, 5.337, 5.658], [-3.776, 1.782, 5.67], [-5.036, 2.677, 5.662], [-2.52, 2.667, 5.665], [-2.52, 6.223, 5.668], [-7.549, 6.224, 5.668], [-6.293, 1.784, 5.673], [-6.3, 5.341, 5.67], [-7.552, 2.664, 5.676], [-3.775, 5.346, 5.667], [-1.259, 0.846, 6.899], [-5.038, 0.008, 6.918], [-5.037, 3.598, 6.914], [-1.261, 4.435, 6.921], [-2.526, -0.015, 6.939], [-3.772, 4.459, 6.939], [-6.289, 0.867, 6.954], [-3.781, 0.858, 6.948], [-7.548, -0.008, 6.941], [-6.304, 4.458, 6.95], [-0.008, 3.581, 6.955], [-2.512, 3.587, 6.94], [-5.045, 6.203, 8.099], [-2.506, 2.587, 8.069], [-1.263, 1.748, 8.084], [-6.278, 1.866, 8.121], [-3.78, 1.868, 8.097], [-7.559, 2.588, 8.123], [-5.026, 2.699, 8.111], [-1.266, 5.36, 8.09], [-0.042, 6.183, 8.188], [-3.823, 5.376, 8.192], [-6.273, 5.393, 8.2], [-2.484, 6.182, 8.223], [-4.921, 4.107, 9.744], [-1.318, 0.348, 9.72], [-2.981, 2.468, 10.027], [-6.98, 2.036, 10.101], [-4.614, 0.172, 10.245], [-0.52, 4.639, 10.409], [-7.161, 0.191, 12.04], [-1.521, 1.965, 12.01], [-3.272, 3.961, 11.993], [-5.41, 5.385, 12.178], [-6.037, 2.804, 12.819], [-2.408, 6.522, 12.956], [-1.376, 3.776, 14.021], [-5.205, 0.199, 14.034], [-7.203, 5.643, 14.117], [-3.374, 2.102, 14.037], [-4.305, 4.685, 15.071], [-0.507, 1.168, 15.052], [-7.118, 3.806, 16.05], [-3.309, 0.27, 16.022], [-1.479, 5.568, 16.083], [-5.243, 2.011, 16.062], [-6.185, 6.496, 17.066], [-2.408, 2.914, 17.067], [-1.51, 0.272, 18.11], [-5.255, 3.808, 18.081], [-7.129, 2.013, 18.073], [-3.341, 5.57, 18.053], [-4.313, 1.17, 19.08], [-0.513, 4.688, 19.062], [-7.168, 0.2, 20.098], [-3.444, 3.776, 20.108], [-1.446, 2.102, 20.1], [-5.17, 5.644, 20.022]]}}, {"contact_face": "(100)", "contact_strains_percent": [-1.3, -6.9], "area_angstrom2": 53.8, "formula": "C180La11Rh23", "electron_barrier_eV": 4.17, "hole_barrier_eV": 1.13, "interface_energy_J_per_m2": 4.28, "rough_electron_barriers_at_the_semiconductors_upper_and_lower_faces_from_the_field_in_its_middle_eV": [4.22, 4.11], "k_mesh": [6, 4, 1], "largest_force_eV_per_angstrom": 0.343, "relaxation_settled": true, "thickest_mixed_layer_angstrom": 0.0, "contact_atoms": 34, "contact_atoms_over_3.6_angstrom_from_the_semiconductors": 22, "structure_from_the_learned_potential": {"lattice_angstrom": [[5.035, 0.0, 0.0], [0.0, 10.682, 0.0], [0.002, -2.388, 31.387]], "species": ["Rh", "Rh", "Rh", "Rh", "La", "La", "Rh", "Rh", "Rh", "La", "Rh", "C", "C", "C", "C", "C", "C", "C", "C", "C", "C", "C", "C", "C", "C", "C", "C", "C", "C", "C", "C", "C", "C", "C", "C", "C", "C", "C", "C", "C", "C", "C", "C", "C", "C", "C", "C", "C", "C", "C", "C", "C", "C", "C", "C", "C", "C", "C", "C", "C", "C", "C", "C", "C", "C", "C", "C", "C", "C", "C", "C", "C", "C", "C", "C", "C", "C", "C", "C", "C", "C", "C", "C", "C", "C", "C", "C", "C", "C", "C", "C", "C", "C", "C", "C", "C", "C", "C", "C", "C", "C", "C", "C", "C", "C", "C", "C", "C", "C", "C", "C", "C", "C", "C", "C", "C", "C", "C", "C", "C", "C", "C", "C", "C", "C", "C", "C", "C", "C", "C", "C", "C", "C", "C", "C", "C", "C", "C", "C", "C", "C", "C", "C", "C", "C", "C", "C", "C", "C", "C", "C", "C", "C", "C", "C", "C", "C", "C", "C", "C", "C", "C", "C", "C", "C", "C", "C", "C", "C", "C", "C", "C", "C", "C", "C", "C", "C", "C", "C", "C", "C", "C", "C", "C", "C", "C", "C", "C", "C", "C", "C", "Rh", "Rh", "Rh", "La", "La", "Rh", "Rh", "Rh", "Rh", "La", "La", "Rh", "Rh", "Rh", "Rh", "La", "La", "Rh", "Rh", "Rh", "Rh", "La", "La"], "cartesian_positions_angstrom": [[3.799, 5.03, -12.39], [1.255, 4.932, -12.359], [1.237, 10.582, -12.237], [3.787, 10.582, -12.235], [2.51, 2.106, -10.441], [2.517, 8.981, -10.347], [0.005, 6.646, -10.323], [5.031, 1.098, -10.044], [5.032, 4.025, -10.012], [2.522, 5.589, -10.029], [5.035, 9.216, -9.67], [2.522, 0.046, -8.216], [2.523, 7.303, -8.196], [5.042, 7.186, -8.185], [1.245, 0.817, -8.145], [3.797, 0.818, -8.148], [2.522, 3.55, -8.148], [3.822, 8.046, -8.102], [1.225, 8.047, -8.106], [3.799, 4.326, -8.118], [5.038, 10.67, -8.104], [1.243, 4.322, -8.113], [5.036, 3.566, -8.025], [2.521, 6.261, -6.982], [3.781, 5.374, -6.979], [1.259, 5.376, -6.978], [5.036, 6.22, -6.974], [2.52, 2.628, -6.937], [2.523, 9.808, -6.928], [3.782, 1.765, -6.93], [1.256, 1.767, -6.926], [5.037, 2.6, -6.903], [1.252, 8.949, -6.896], [3.788, 8.945, -6.89], [5.036, 9.787, -6.86], [1.262, 4.451, -5.682], [3.775, 4.446, -5.685], [2.518, 7.13, -5.68], [5.038, 7.124, -5.684], [5.04, 3.563, -5.667], [2.515, 3.554, -5.675], [3.777, 8.011, -5.658], [1.26, 8.015, -5.66], [2.52, 10.681, -5.651], [3.772, 0.885, -5.65], [1.267, 0.883, -5.649], [5.036, 0.011, -5.636], [1.259, 5.342, -4.417], [3.776, 5.338, -4.419], [2.518, 6.23, -4.42], [5.034, 6.231, -4.422], [0.0, 2.675, -4.406], [1.261, 1.785, -4.403], [3.774, 1.785, -4.403], [2.518, 2.676, -4.401], [2.517, 9.785, -4.4], [3.776, 8.9, -4.397], [1.257, 8.901, -4.399], [5.034, 9.79, -4.392], [0.0, 7.121, -3.147], [3.777, 4.451, -3.147], [0.0, 0.0, -3.147], [3.777, 8.011, -3.147], [0.0, 3.561, -3.147], [3.777, 0.89, -3.147], [2.518, 7.121, -3.147], [1.259, 4.451, -3.147], [2.518, 0.0, -3.147], [1.259, 8.011, -3.147], [2.518, 3.561, -3.147], [1.259, 0.89, -3.147], [1.259, 8.902, -1.888], [0.0, 6.231, -1.888], [1.259, 1.78, -1.888], [0.0, 9.792, -1.888], [1.259, 5.341, -1.888], [0.0, 2.67, -1.888], [3.777, 8.902, -1.888], [2.518, 6.231, -1.888], [3.777, 1.78, -1.888], [2.518, 9.792, -1.888], [3.777, 5.341, -1.888], [2.518, 2.67, -1.888], [2.518, 0.0, -0.629], [1.259, 8.011, -0.629], [2.518, 3.561, -0.629], [1.259, 0.89, -0.629], [2.518, 7.121, -0.629], [1.259, 4.451, -0.629], [0.0, 0.0, -0.629], [3.777, 8.011, -0.629], [0.0, 3.561, -0.629], [3.777, 0.89, -0.629], [0.0, 7.121, -0.629], [3.777, 4.451, -0.629], [3.777, 1.78, 0.629], [2.518, 9.792, 0.629], [3.777, 5.341, 0.629], [2.518, 2.67, 0.629], [3.777, 8.902, 0.629], [2.518, 6.231, 0.629], [1.259, 1.78, 0.629], [0.0, 9.792, 0.629], [1.259, 5.341, 0.629], [0.0, 2.67, 0.629], [1.259, 8.902, 0.629], [0.0, 6.231, 0.629], [0.0, 3.561, 1.888], [3.777, 0.89, 1.888], [0.0, 7.121, 1.888], [3.777, 4.451, 1.888], [0.0, 0.0, 1.888], [3.777, 8.011, 1.888], [2.518, 3.561, 1.888], [1.259, 0.89, 1.888], [2.518, 7.121, 1.888], [1.259, 4.451, 1.888], [2.518, 0.0, 1.888], [1.259, 8.011, 1.888], [1.259, 5.341, 3.147], [0.0, 2.67, 3.147], [1.259, 8.902, 3.147], [0.0, 6.231, 3.147], [1.259, 1.78, 3.147], [0.0, 9.792, 3.147], [3.777, 5.341, 3.147], [2.518, 2.67, 3.147], [3.777, 8.902, 3.147], [2.518, 6.231, 3.147], [3.777, 1.78, 3.147], [2.518, 9.792, 3.147], [2.52, 3.565, 4.401], [1.262, 0.886, 4.4], [5.038, 0.001, 4.408], [3.779, 4.454, 4.408], [1.259, 4.451, 4.407], [3.78, 8.013, 4.41], [0.001, 3.562, 4.399], [3.782, 0.888, 4.401], [2.522, 10.684, 4.399], [1.256, 8.012, 4.405], [2.518, 7.129, 4.404], [5.034, 7.12, 4.41], [2.518, 2.67, 5.654], [1.26, 1.78, 5.654], [2.516, 9.799, 5.663], [3.778, 1.782, 5.653], [0.002, 2.672, 5.653], [1.258, 5.347, 5.664], [3.776, 5.347, 5.672], [5.037, 9.787, 5.667], [3.774, 8.905, 5.669], [2.518, 6.239, 5.664], [5.035, 6.236, 5.675], [1.261, 8.9, 5.67], [2.516, 3.56, 6.907], [2.521, 10.688, 6.914], [1.259, 0.89, 6.916], [3.786, 0.891, 6.915], [1.262, 4.454, 6.922], [-0.001, 3.565, 6.912], [-0.0, 7.121, 6.935], [0.006, 0.002, 6.923], [3.77, 4.451, 6.927], [3.779, 8.018, 6.939], [2.522, 7.117, 6.94], [1.261, 8.012, 6.938], [3.78, 1.799, 8.163], [1.253, 1.797, 8.159], [2.514, 2.645, 8.152], [5.036, 2.656, 8.164], [2.521, 9.817, 8.201], [-0.006, 6.162, 8.21], [3.781, 8.95, 8.211], [1.26, 5.325, 8.212], [3.764, 5.328, 8.213], [2.513, 6.214, 8.22], [1.259, 8.949, 8.21], [5.036, 9.815, 8.228], [-0.002, 7.182, 9.278], [2.517, 0.086, 9.382], [1.236, 7.948, 9.383], [2.508, 3.56, 9.371], [3.796, 7.946, 9.382], [5.026, 3.585, 9.394], [5.031, 0.103, 9.422], [2.514, 7.17, 9.436], [3.768, 0.899, 9.449], [1.263, 0.894, 9.448], [3.759, 4.374, 9.452], [1.257, 4.374, 9.456], [3.795, 2.525, 10.995], [1.252, 2.494, 11.0], [0.003, 8.194, 11.102], [2.482, 5.573, 11.494], [2.541, 10.465, 11.754], [5.032, 1.304, 13.06], [5.025, 4.033, 13.042], [5.024, 6.684, 13.193], [0.015, 9.34, 13.328], [2.517, 2.74, 13.859], [2.52, 7.959, 14.147], [1.281, 0.064, 15.118], [1.26, 5.38, 15.127], [3.766, 0.052, 15.114], [3.76, 5.355, 15.123], [0.002, 2.734, 16.079], [-0.0, 8.032, 16.259], [2.514, 9.402, 17.172], [2.506, 4.044, 17.137], [2.527, 1.36, 17.084], [2.515, 6.698, 17.22], [-0.012, 0.082, 18.29], [0.002, 5.385, 18.375]]}, "structure_relaxed_in_r2scan": {"lattice_angstrom": [[5.035, 0.0, 0.0], [0.0, 10.682, 0.0], [0.011, -2.431, 31.383]], "species": ["Rh", "Rh", "Rh", "Rh", "La", "La", "Rh", "Rh", "Rh", "La", "Rh", "C", "C", "C", "C", "C", "C", "C", "C", "C", "C", "C", "C", "C", "C", "C", "C", "C", "C", "C", "C", "C", "C", "C", "C", "C", "C", "C", "C", "C", "C", "C", "C", "C", "C", "C", "C", "C", "C", "C", "C", "C", "C", "C", "C", "C", "C", "C", "C", "C", "C", "C", "C", "C", "C", "C", "C", "C", "C", "C", "C", "C", "C", "C", "C", "C", "C", "C", "C", "C", "C", "C", "C", "C", "C", "C", "C", "C", "C", "C", "C", "C", "C", "C", "C", "C", "C", "C", "C", "C", "C", "C", "C", "C", "C", "C", "C", "C", "C", "C", "C", "C", "C", "C", "C", "C", "C", "C", "C", "C", "C", "C", "C", "C", "C", "C", "C", "C", "C", "C", "C", "C", "C", "C", "C", "C", "C", "C", "C", "C", "C", "C", "C", "C", "C", "C", "C", "C", "C", "C", "C", "C", "C", "C", "C", "C", "C", "C", "C", "C", "C", "C", "C", "C", "C", "C", "C", "C", "C", "C", "C", "C", "C", "C", "C", "C", "C", "C", "C", "C", "C", "C", "C", "C", "C", "C", "C", "C", "C", "C", "C", "Rh", "Rh", "Rh", "La", "La", "Rh", "Rh", "Rh", "Rh", "La", "La", "Rh", "Rh", "Rh", "Rh", "La", "La", "Rh", "Rh", "Rh", "Rh", "La", "La"], "cartesian_positions_angstrom": [[3.784, 4.98, -12.365], [1.252, 4.943, -12.348], [1.24, 10.588, -12.225], [3.782, 10.591, -12.228], [2.513, 2.2, -10.444], [2.518, 8.864, -10.479], [0.002, 6.645, -10.285], [5.034, 1.11, -9.982], [5.023, 4.018, -10.029], [2.514, 5.625, -10.017], [5.035, 9.257, -9.684], [2.517, 0.038, -8.197], [2.517, 7.33, -8.186], [5.034, 7.207, -8.169], [1.239, 0.81, -8.13], [3.795, 0.809, -8.131], [2.518, 3.561, -8.113], [3.816, 8.065, -8.098], [1.218, 8.064, -8.098], [3.788, 4.32, -8.088], [5.035, 10.649, -8.061], [1.249, 4.318, -8.085], [5.036, 3.562, -8.031], [2.517, 6.272, -6.986], [3.777, 5.383, -6.987], [1.257, 5.384, -6.988], [5.034, 6.226, -6.984], [2.516, 2.617, -6.928], [2.518, 9.8, -6.925], [3.777, 1.756, -6.927], [1.257, 1.753, -6.924], [5.036, 2.593, -6.918], [1.251, 8.944, -6.886], [3.783, 8.941, -6.883], [5.034, 9.782, -6.85], [1.264, 4.447, -5.69], [3.768, 4.445, -5.69], [2.515, 7.125, -5.671], [5.036, 7.118, -5.681], [5.034, 3.558, -5.675], [2.515, 3.55, -5.674], [3.773, 8.004, -5.658], [1.26, 8.008, -5.66], [2.519, 10.692, -5.659], [3.78, 0.88, -5.649], [1.255, 0.875, -5.647], [5.033, -0.006, -5.62], [1.257, 5.339, -4.422], [3.776, 5.337, -4.423], [2.517, 6.222, -4.414], [5.033, 6.226, -4.417], [-0.001, 2.672, -4.404], [1.259, 1.783, -4.406], [3.773, 1.784, -4.406], [2.516, 2.67, -4.402], [2.516, 9.79, -4.407], [3.769, 8.894, -4.4], [1.263, 8.894, -4.399], [5.034, 9.777, -4.382], [0.0, 7.121, -3.147], [3.777, 4.451, -3.147], [0.0, 0.0, -3.147], [3.777, 8.011, -3.147], [0.0, 3.561, -3.147], [3.777, 0.89, -3.147], [2.518, 7.121, -3.147], [1.259, 4.451, -3.147], [2.518, 0.0, -3.147], [1.259, 8.011, -3.147], [2.518, 3.561, -3.147], [1.259, 0.89, -3.147], [1.259, 8.902, -1.888], [0.0, 6.231, -1.888], [1.259, 1.78, -1.888], [0.0, 9.792, -1.888], [1.259, 5.341, -1.888], [0.0, 2.67, -1.888], [3.777, 8.902, -1.888], [2.518, 6.231, -1.888], [3.777, 1.78, -1.888], [2.518, 9.792, -1.888], [3.777, 5.341, -1.888], [2.518, 2.67, -1.888], [2.518, 0.0, -0.629], [1.259, 8.011, -0.629], [2.518, 3.561, -0.629], [1.259, 0.89, -0.629], [2.518, 7.121, -0.629], [1.259, 4.451, -0.629], [0.0, 0.0, -0.629], [3.777, 8.011, -0.629], [0.0, 3.561, -0.629], [3.777, 0.89, -0.629], [0.0, 7.121, -0.629], [3.777, 4.451, -0.629], [3.777, 1.78, 0.629], [2.518, 9.792, 0.629], [3.777, 5.341, 0.629], [2.518, 2.67, 0.629], [3.777, 8.902, 0.629], [2.518, 6.231, 0.629], [1.259, 1.78, 0.629], [0.0, 9.792, 0.629], [1.259, 5.341, 0.629], [0.0, 2.67, 0.629], [1.259, 8.902, 0.629], [0.0, 6.231, 0.629], [0.0, 3.561, 1.888], [3.777, 0.89, 1.888], [0.0, 7.121, 1.888], [3.777, 4.451, 1.888], [0.0, 0.0, 1.888], [3.777, 8.011, 1.888], [2.518, 3.561, 1.888], [1.259, 0.89, 1.888], [2.518, 7.121, 1.888], [1.259, 4.451, 1.888], [2.518, 0.0, 1.888], [1.259, 8.011, 1.888], [1.259, 5.341, 3.147], [0.0, 2.67, 3.147], [1.259, 8.902, 3.147], [0.0, 6.231, 3.147], [1.259, 1.78, 3.147], [0.0, 9.792, 3.147], [3.777, 5.341, 3.147], [2.518, 2.67, 3.147], [3.777, 8.902, 3.147], [2.518, 6.231, 3.147], [3.777, 1.78, 3.147], [2.518, 9.792, 3.147], [2.517, 3.566, 4.406], [1.258, 0.884, 4.4], [5.034, -0.006, 4.407], [3.778, 4.452, 4.405], [1.26, 4.457, 4.409], [3.773, 8.003, 4.405], [0.003, 3.566, 4.406], [3.778, 0.888, 4.404], [2.519, 10.678, 4.403], [1.256, 8.006, 4.408], [2.514, 7.117, 4.412], [5.033, 7.118, 4.409], [2.513, 2.667, 5.654], [1.252, 1.78, 5.653], [2.513, 9.784, 5.656], [3.774, 1.781, 5.661], [-0.005, 2.672, 5.659], [1.259, 5.344, 5.677], [3.769, 5.343, 5.67], [5.029, 9.784, 5.666], [3.771, 8.895, 5.662], [2.515, 6.234, 5.68], [5.031, 6.227, 5.674], [1.253, 8.898, 5.666], [2.517, 3.554, 6.914], [2.516, 10.682, 6.9], [1.257, 0.885, 6.908], [3.778, 0.878, 6.911], [1.261, 4.443, 6.934], [-0.004, 3.566, 6.916], [-0.002, 7.117, 6.94], [0.002, 0.006, 6.911], [3.771, 4.447, 6.933], [3.774, 8.012, 6.933], [2.511, 7.123, 6.946], [1.254, 8.017, 6.936], [3.786, 1.78, 8.159], [1.256, 1.776, 8.16], [2.519, 2.624, 8.161], [5.039, 2.642, 8.163], [2.526, 9.824, 8.183], [0.003, 6.162, 8.228], [3.784, 8.955, 8.196], [1.266, 5.324, 8.227], [3.772, 5.331, 8.23], [2.518, 6.215, 8.226], [1.264, 8.96, 8.198], [5.04, 9.821, 8.198], [0.003, 7.198, 9.295], [2.526, 0.093, 9.356], [1.238, 7.984, 9.348], [2.519, 3.527, 9.366], [3.801, 7.98, 9.35], [5.035, 3.554, 9.384], [5.04, 0.088, 9.402], [2.518, 7.206, 9.421], [3.788, 0.892, 9.453], [1.263, 0.887, 9.455], [3.768, 4.335, 9.421], [1.269, 4.342, 9.428], [3.817, 2.496, 11.006], [1.279, 2.386, 11.011], [0.002, 8.269, 11.083], [2.479, 5.574, 11.413], [2.53, 10.29, 11.684], [5.024, 1.176, 12.978], [5.041, 3.974, 13.0], [5.035, 6.6, 13.12], [0.007, 9.231, 13.398], [2.524, 2.685, 13.843], [2.523, 7.874, 14.186], [1.273, 0.078, 15.07], [1.263, 5.319, 15.131], [3.768, 0.062, 15.085], [3.779, 5.304, 15.126], [0.005, 2.688, 16.045], [0.004, 7.981, 16.22], [2.518, 9.36, 17.079], [2.516, 3.998, 17.144], [2.522, 1.323, 17.051], [2.522, 6.665, 17.192], [0.003, 0.016, 18.253], [0.007, 5.338, 18.328]]}}], "notes_on_the_results": {"notes": ["the search could add or remove atoms at the chemical potentials given, as if from a reservoir, and the interface energy includes what that gained; had the two crystals been their only source, with pure elements left over, the same cells would give 4.47 J/m², or less if those elements reacted in turn"]}, "run_times": ["structure search with the learned potential PET-MAD, 3 runs (124 to 214 atoms): 534 to 896 s each on 16 vCPUs (Intel Xeon).", "r²SCAN relaxation in our DFT code, 2 runs (214 atoms): 768 to 899 s each on 16 vCPUs (Intel Xeon).", "r²SCAN single point in our DFT code (214 atoms): 904 s on 16 vCPUs (Intel Xeon).", "r²SCAN single point in our DFT code (214 atoms): 262 s on 16 vCPUs (Intel Xeon)."]}